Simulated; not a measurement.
{"molecule": "AlMe3(py)", "what": "The cross section and rate for the ionisation of trimethyl(pyridine)aluminium by electrons, with its polarisability, in the gas", "formula": "C8H14AlN", "ligands": {"Me": "methyl", "py": "pyridine"}, "about": "Each species is calculated as one molecule in vacuum, in its lowest form found. Molecules are chosen to fill series, and some have never been made.", "series": ["The ions of MMe3(py), in the gas", "The ions of Al(py)X3, in the gas", "The ions of AlMe3L (L neutral), in the gas"], "method": {"structure": "The lowest form found of the neutral, a singlet, from starts that the learned potential OrbMol-v2 proposed. It was relaxed in ωB97X-D3(BJ), in PySCF.", "cross_section": "The binary-encounter-Bethe (BEB) model of Kim and Rudd (Phys. Rev. A 50, 3954), a formula with no fitted constant, on the binding and kinetic energies of Hartree–Fock orbitals from PySCF 2.15.1. Those are in def2-TZVP. The level with the largest share (98%) of the orbital that ωB97X-D3(BJ)'s ion lacks is moved to ωB97M-V's vertical ionisation energy, as is any that lies above that, and the others keep Hartree–Fock's energies, which are often too deep. The rates depend strongly on those levels, so they're rougher than the peak. It's the total over all the ions that a collision gives, but leaves out excitation followed by autoionisation. Orbitals of like energies are listed together. Atoms beyond Ne have that basis uncontracted, and SBKJC core potentials, after Huo and Kim (Chem. Phys. Lett. 319, 576). Ionisation from those cores is left out.", "on_G₀W₀'s_levels": "The same sum, on ωB97X-D3(BJ)'s orbitals in that basis, with their binding energies from PySCF's G₀W₀ (density-fitted, by analytic continuation), and with no level moved. Each estimates a band of the photoelectron spectrum, without spin–orbit coupling, though beyond about 20 eV a real band often breaks up into satellites. Levels that DFT puts deeper than 40 eV only keep DFT's energies, and are marked so. A level's make-up is Löwdin's, in the free atoms' orbitals.", "dipole_and_polarisability": "ωB97M-V without its VV10 term, in PySCF, with all electrons in x2c-TZVPPall and diffuse functions. The polarisability is the electronic part alone, from the dipole in small static fields."}, "checks_against_measurements": ["On 13 measured peak cross sections of main-group molecules (etchants, CO2 and halides of Si, Ga, Ge and Sn), BEB on Hartree–Fock's levels is off by a mean of 1.54 Å² (20.6%), and it misses the limits that were set beforehand (20% in values, 50% in their differences, and 85% of those with the right sign). Its mean signed error is -9.8%, and its largest is 3.71 Å². Its differences between related molecules are 38% off, and 10 of the 11 that are clearly not zero have the right sign. On those 13, BEB on G₀W₀'s levels is off by 22.7%, and misses the limits too. On 7 more (alcohols, oxides of nitrogen and C2H2), which are too few to judge, the two are off by 12.5% and 20.6%, or 16.1% and 19.5% with a rough value for SiMe4.", "The rates, and the cross sections away from the peak, aren't checked.", "On 240 measured photoelectron bands up to 20 eV, of 50 small closed-shell molecules with no metal (matched in order), G₀W₀ is off by a mean of 0.24 eV (1.6%) and at most 1.0 eV, which passes the limit of 3% that was set beforehand. On 58 measured first bands of closed shells, many with heavy atoms, G₀W₀ is off by a mean of 0.15 eV (1.3%) and at most 0.5 eV, which passes the limit of 3% that was set beforehand. Radicals' aren't checked.", "On 16 measured polarisabilities (of hydrides, halides, three metallocenes and OsO4), ωB97M-V is off by a mean of 0.31 Å³ (3.6%), which passes the limit of 6% that was set beforehand, as do its trends. It had no case like this one, so this counts as unchecked."], "vertical_ionisation_energy_eV": {"ωB97M-V": 8.6, "PBE0-D3(BJ)": 8.32, "r²SCAN-D4": 8.15, "B2GP-PLYP-D3(BJ)": 8.53, "CCSD(T)": 8.73}, "Hartree–Fock_orbitals_[binding_eV,kinetic_eV,electrons]": [[9.6, 28.2, 2, "moved to the ionisation energy"], [9.7, 27.6, 2], [10.5, 28.7, 2], [11.8, 31.0, 4], [13.3, 25.3, 6], [13.7, 24.1, 6], [14.4, 36.4, 2], [15.2, 38.1, 2], [16.2, 29.2, 2], [17.3, 34.5, 4], [18.7, 35.0, 2], [19.2, 42.3, 2], [20.8, 27.7, 2], [23.6, 32.6, 4], [24.1, 31.1, 2], [24.5, 41.4, 4], [29.3, 44.0, 2], [30.7, 44.2, 2], [35.8, 49.4, 2], [306.0, 435.9, 16], [425.2, 601.9, 2]], "BEB_cross_section_Å²": {"10 eV": 0.329, "12 eV": 1.28, "15 eV": 3.8, "20 eV": 9.02, "30 eV": 16.6, "50 eV": 22.8, "70 eV": 24.0, "100 eV": 23.2, "200 eV": 18.2, "500 eV": 10.6, "1000 eV": 6.4}, "its_peak": {"eV": 72, "Å²": 24.0}, "BEB_rate_coefficient_for_Maxwellian_electrons_m³_per_s": {"kT = 2 eV": {"value": 7.2e-16, "with_the_methods'_highest_and_lowest_ionisation_energies": [7e-16, 8.4e-16]}, "kT = 3 eV": {"value": 5.4e-15, "with_the_methods'_highest_and_lowest_ionisation_energies": [5.3e-15, 5.9e-15]}, "kT = 5 eV": {"value": 3.3e-14, "with_the_methods'_highest_and_lowest_ionisation_energies": [3.3e-14, 3.5e-14]}, "kT = 10 eV": {"value": 1.7e-13, "with_the_methods'_highest_and_lowest_ionisation_energies": [1.7e-13, 1.7e-13]}}, "on_G₀W₀'s_levels": {"G₀W₀_levels_[binding_eV,kinetic_eV,electrons,make-up]": [[9.0, 28.5, 4, "76% C 2p"], [10.6, 31.0, 2, "97% C 2p"], [10.8, 33.5, 2, "55% C 2p"], [11.6, 33.7, 2, "67% C 2p, 26% N 2p"], [12.6, 26.0, 6, "59% C 2p, 38% H 1s"], [13.0, 24.7, 6, "59% C 2p, 36% H 1s"], [13.1, 34.1, 2, "52% C 2p"], [14.0, 38.7, 2, "61% C 2p, 29% H 1s"], [14.8, 30.5, 2, "61% C 2p, 34% N 2p"], [15.7, 35.2, 4, "59% C 2p, 21% H 1s"], [17.1, 35.8, 2, "41% C 2p, 38% H 1s"], [17.2, 42.7, 2, "75% C 2p"], [18.8, 27.9, 2, "52% C 2p, 24% H 1s"], [20.7, 33.3, 4, "50% C 2s, 39% H 1s"], [21.1, 30.8, 2, "49% C 2s, 39% H 1s"], [21.6, 42.6, 4, "42% C 2p, 30% C 2s"], [25.2, 45.0, 2, "59% C 2s"], [26.2, 45.3, 2, "55% C 2s, 26% C 2p"], [30.3, 50.0, 2, "38% N 2s, 33% C 2s"], [279.9, 435.4, 16, "99% C 1s", "DFT's"], [393.9, 601.3, 2, "100% N 1s", "DFT's"]], "BEB_cross_section_Å²": {"10 eV": 0.373, "12 eV": 1.45, "15 eV": 4.63, "20 eV": 10.6, "30 eV": 19.1, "50 eV": 25.7, "70 eV": 26.8, "100 eV": 25.7, "200 eV": 20.0, "500 eV": 11.6, "1000 eV": 6.96}, "its_peak": {"eV": 70, "Å²": 26.8}, "BEB_rate_coefficient_for_Maxwellian_electrons_m³_per_s": {"kT = 2 eV": 8.3e-16, "kT = 3 eV": 6.3e-15, "kT = 5 eV": 3.9e-14, "kT = 10 eV": 1.9e-13}, "agreement": "Its first level, at 8.91 eV, is 4% above ωB97M-V's vertical ionisation energy. Its peak is 11% above that on Hartree–Fock's levels, and its rate at kT = 3 eV is 17% above theirs."}, "in_ωB97M-V": {"dipole_moment_D": 6.76, "mean_polarisability_Å³": 19.4}, "atoms_in_ωB97X-D3(BJ)_Å": "Al 0.000 0.000 0.000; C 1.080 -1.580 -0.505; H 2.124 -1.290 -0.721; H 1.132 -2.349 0.288; H 0.698 -2.078 -1.415; C 0.327 0.748 1.803; H 1.290 1.288 1.836; H 0.378 -0.020 2.596; H -0.450 1.475 2.105; C -0.382 1.304 -1.441; H -0.724 0.839 -2.384; H -1.123 2.075 -1.160; H 0.544 1.853 -1.693; C -2.922 -0.529 -0.417; C -4.163 -1.127 -0.217; C -4.277 -2.124 0.750; C -3.146 -2.487 1.483; C -1.946 -1.838 1.219; N -1.842 -0.881 0.288; H -2.769 0.257 -1.159; H -5.021 -0.811 -0.813; H -5.237 -2.615 0.932; H -3.188 -3.262 2.251; H -1.027 -2.078 1.760", "run_times": ["ωB97X-D3(BJ) relaxations of a neutral species, with its vibrations, and its single points in four functionals and with spin–orbit coupling, and its ions at that structure, its Hartree–Fock orbitals and its dipole in small fields, in PySCF (24 atoms): 1,797 s on 8 vCPUs (AMD EPYC).", "ωB97X-D3(BJ) single points of a neutral and its cation, with the neutral's Hartree–Fock orbitals and G0W0 levels, in PySCF (24 atoms): 254 s on 8 vCPUs (AMD EPYC)."]}